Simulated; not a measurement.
{"formula": "NiMn2Te4", "space_group": "Fd-3m", "property": "relaxed structure and formation energy", "method": {"name": "r²SCAN", "program": "dft", "known_error": "On magnetic metals in our tests, it missed measured formation enthalpies by 0.08 eV per atom and volumes by 2% on average. Its competing phases and elements may have used any of our builds. Put on one zero, their energies agreed within 0.13 meV per atom in nine of ten, but about one magnetic run in fifty ended in another state."}, "notes": ["A learned potential took the relaxation's first steps, and DFT finished it. No distortion of lower symmetry was looked for, except any that an order of spins or orbitals brings, so the crystal may be unstable against one.", "The values with spin–orbit coupling rest on a further run, with no atom moved and the spins started along c. All the others leave it out.", "The hull is built from a list of measured and predicted phases of these elements, in the same method. Most of those were relaxed by a learned potential and then loosely by DFT, which in a few left the potential's cell as it was.", "In our tests the cohesive energies of 22 transition metals missed by 0.4 eV per atom on average, and a compound carries its elements' errors in proportion.", "The states at the Fermi level are averaged over about 0.1 eV.", "Our list of phases has no other structure of this formula, so none was compared.", "r²SCAN can give a metal moments that are too large, or that the real one lacks, and can choose the wrong order."], "structure": {"origin_choice": 2, "cell": {"a": 11.194}, "sites": [["Ni", "8a", 0.125, 0.125, 0.125], ["Mn", "16d", 0.5, 0.5, 0.5], ["Te", "32e", 0.253, 0.253, 0.253]], "relaxed_in": "r²SCAN", "before_relaxation": {"source": "a calculated one from the Alexandria database", "space_group": "Fd-3m", "origin_choice": 2, "cell": {"a": 11.072}, "sites": [["Ni", "8a", 0.125, 0.125, 0.125], ["Mn", "16d", 0.5, 0.5, 0.5], ["Te", "32e", 0.2543, 0.2543, 0.2543]]}}, "values": {"formation_energy_eV_per_atom": -0.375, "energy_above_hull_meV_per_atom": 68, "cohesive_energy_eV_per_atom": 3.26, "band_gap_eV": 0.0, "states_at_fermi_level_per_eV_per_atom": 0.59, "unenhanced_sommerfeld_coefficient_mJ_per_K2_per_mol_of_atoms": 1.39, "density_g_per_cm3": 6.43, "volume_Å3_per_atom": 25.05, "magnetic_order": "ferrimagnetic", "kind_of_order_is_decided_in_this_method": true, "net_moment_μB_per_formula_unit": 6.26, "formation_energy_with_spin_orbit_eV_per_atom": -0.371, "band_gap_with_spin_orbit_eV": 0.0, "states_at_fermi_level_with_spin_orbit_per_eV_per_atom": 0.58, "dimensions_of_bonding": 3, "is_polar": false, "nearest_neighbours_Å": {"Ni–Te": 2.48, "Mn–Te": 2.77}, "neighbours": {"Ni": "4 Te at 2.48 Å [NiTe₄ tetrahedron]", "Mn": "6 Te at 2.77 Å [MnTe₆ octahedron]", "Te": "1 Ni at 2.48 Å and 3 Mn at 2.77 Å"}, "shortest_distances_of_other_pairs_Å": {"Mn–Mn": 3.96}, "lowest_mixture_of_other_formulas": [{"formula": "MnTe", "space_group": "P4/nmm", "share_of_atoms": 0.571, "formation_energy_eV_per_atom": -0.607, "structure_is_from": "our own calculations"}, {"formula": "NiTe2", "space_group": "P-3m1", "share_of_atoms": 0.429, "formation_energy_eV_per_atom": -0.225, "structure_is_from": "the Materials Project"}], "energy_above_that_mixture_meV_per_atom": 68}, "notes_on_the_results": {"notes": ["Through its 4 Te, Ni shares corners with 12 Mn. Through its 6 Te, Mn shares edges with 6 Mn, and corners with 6 Ni.", "The formation energy is relative to ferromagnetic fcc Ni, antiferromagnetic δ-Mn (lower in r²SCAN than its usual form) and trigonal Te.", "The MnTe in the mixture lies 49 meV per atom below its usual form, which is in space group P6_3/mmc (COD 1537607).", "The relaxed crystal is itself among the listed phases, one from Alexandria."]}, "run_times": {"relaxation_and_ground_state": ["The learned potential PET-OMat, first guess at the structure, which DFT may not use (14 atoms): 7 s on 4 vCPUs (AMD EPYC).", "r²SCAN single point, 2 runs (14 atoms, spin-polarised): 39 s (3×3×3 k-mesh) and 45 s (5×5×5 k-mesh, light settings) on 4 vCPUs (AMD EPYC).", "r²SCAN relaxation, 3 runs (spin-polarised): from 15 s (14 atoms, 5×5×5 k-mesh, 5 steps) to 44 s (28 atoms, 64 k-points, 4 steps) on 16 vCPUs (AMD EPYC), summing to 1.7 min.", "r²SCAN single point, 2 runs (14 atoms, spin-polarised, light settings): 14 s (5×5×5 k-mesh) and 18 s (128 k-points) on 4 vCPUs (AMD EPYC).", "r²SCAN single point, 15 runs (spin-polarised): from 11 s (14 atoms, 5×5×5 k-mesh, light settings) to 69 s (28 atoms, 196 k-points) on 16 vCPUs (AMD EPYC), summing to 7.5 min.", "r²SCAN single point with band energies (14 atoms, 7×7×7 k-mesh, bands at 47 k-points, spin-polarised): 26 s on 16 vCPUs (AMD EPYC).", "r²SCAN single point with density of states (14 atoms, 4×4×4 k-mesh, 8×8×8 k-mesh for the density of states, spin-polarised): 14 s on 16 vCPUs (AMD EPYC).", "r²SCAN+SOC single point with density of states (14 atoms, 4×4×4 k-mesh, 8×8×8 k-mesh for the density of states): 54 s on 16 vCPUs (AMD EPYC).", "Together these used 3.0 vCPU-hours."]}}